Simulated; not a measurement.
{"formula": "Fe4B6O12S", "space_group": "Cm", "property": "relaxed structure and formation energy", "method": {"name": "r²SCAN+U (U = 2.5 eV on Fe)", "program": "dft", "known_error": "On oxides and halides with a U in our tests, it missed measured formation enthalpies by 0.03 eV per atom and volumes by 1% on average. Its competing phases and elements may have used any of our builds. Put on one zero, their energies agreed within 0.13 meV per atom in nine of ten, but about one magnetic run in fifty ended in another state."}, "notes": ["A learned potential took the relaxation's first steps, and DFT finished it. No distortion of lower symmetry was looked for, except any that an order of spins or orbitals brings, so the crystal may be unstable against one.", "The hull is built from a list of measured and predicted phases of these elements, in the same method. Most of those were relaxed by a learned potential and then loosely by DFT, which in a few left the potential's cell as it was.", "The energies of the metals with a U, and of O₂, F₂ and Cl₂, each have a shift that is fitted to measured formation enthalpies.", "A label such as Fe1 counts that element's sites, in the structure's order.", "Our list of phases has no other structure of this formula, so none was compared.", "In our tests on oxides, the gap in r²SCAN with a U missed measured ones by 0.5 eV on average, and was about as often too wide as too narrow.", "r²SCAN+U can choose the wrong magnetic order, or give one to a crystal that really has none.", "With a U, an order of the d orbitals can distort a crystal far more than it really does."], "caution": "Some of these results are doubtful; see the notes after them.", "values": {"formation_energy_eV_per_atom": -2.207, "energy_above_hull_meV_per_atom": 0, "band_gap_eV": 2.87, "gap_is_direct": true, "least_direct_gap_eV": 2.87, "density_g_per_cm3": 3.71, "volume_Å3_per_atom": 9.97, "magnetic_order": "ferrimagnetic", "kind_of_order_is_decided_in_this_method": true, "net_moment_μB_per_formula_unit": 0.0, "dimensions_of_bonding": 3, "is_polar": false, "nearest_neighbours_Å": {"B–O": 1.47, "Fe–O": 2.0, "Fe–S": 2.32}, "neighbours": {"Fe1": "3 O (1 at 2.00 and 2 at 2.02 Å) and 1 S at 2.33 Å [FeO₃S tetrahedron, angles 101 to 116°; 3 more O at 2.71 to 2.76 Å]", "Fe2": "5 O (1 at 2.00, 2 at 2.02 and 2 at 2.67 Å) and 1 S at 2.32 Å [1 more O at 2.81 Å]", "Fe3": "6 O (3 at 2.00 to 2.02 and 3 at 2.66 to 2.78 Å) and 1 S at 2.32 Å", "B1, B2 and B3": "4 O at 1.47 to 1.48 Å", "O1, O2, O5, O6 and O7": "2 B at 1.47 to 1.48 Å (134 to 136° apart) and 1 Fe at 2.00 to 2.02 Å", "O3 and O4": "2 B at 1.47 to 1.48 Å (134 to 135° apart) and 2 Fe (1 at 2.02 and 1 at 2.66 to 2.67 Å)", "S": "4 Fe (3 at 2.32 and 1 at 2.33 Å)"}, "shortest_distances_of_other_pairs_Å": {"Fe–B": 2.88, "Fe–Fe": 3.79}, "lowest_mixture_of_other_formulas": [{"formula": "Fe4B6O13", "space_group": "I-42m", "share_of_atoms": 0.75, "formation_energy_eV_per_atom": -2.291, "structure_is_by_analogy": true}, {"formula": "B2O3", "space_group": "P3_121", "share_of_atoms": 0.163, "formation_energy_eV_per_atom": -2.632, "structure_is_from": "the Materials Project"}, {"formula": "FeS", "space_group": "P4/nmm", "share_of_atoms": 0.087, "formation_energy_eV_per_atom": -0.402, "structure_is_from": "the Materials Project"}], "energy_above_that_mixture_meV_per_atom": -25}, "structure": {"cell": {"a": 7.711, "b": 10.853, "c": 6.677, "beta": 124.85}, "sites": [["Fe", "2a", 0, 0, 0], ["Fe", "2a", 0.3439, 0, 0.6909], ["Fe", "4b", 0.0194, 0.3253, 0.3426], ["B", "4b", 0.2242, 0.3742, 0.0982], ["B", "4b", 0.3497, 0.2492, 0.8458], ["B", "4b", 0.4743, 0.3739, 0.5949], ["O", "2a", 0.0579, 0, 0.6282], ["O", "2a", 0.7781, 0, 0.0664], ["O", "4b", 0.1413, 0.2106, 0.6323], ["O", "4b", 0.2823, 0.3507, 0.3482], ["O", "4b", 0.3475, 0.2871, 0.0564], ["O", "4b", 0.4188, 0.3559, 0.7705], ["O", "4b", 0.494, 0.1417, 0.9264], ["S", "2a", 0.3467, 0, 0.3446]], "relaxed_in": "r²SCAN+U (U = 2.5 eV on Fe)", "before_relaxation": {"source": "a guess, made by putting other elements into another crystal's structure, and relaxing or resizing it with learned potentials", "space_group": "I-43m", "cell": {"a": 7.663}, "sites": [["Fe", "8c", 0.171, 0.171, 0.171], ["B", "12d", 0.25, 0.5, 0], ["O", "24g", 0.1447, 0.1447, 0.4292], ["S", "2a", 0, 0, 0]]}}, "notes_on_the_results": {"notes": ["One compound that might be among its lowest competing phases, Fe₇S₈ (from the Materials Project, space group P3_121, with 45 atoms in its primitive cell), went uncalculated, so the energy above the hull may be too low.", "The crystal's structure is within 0.1 Å of space group I-43m.", "The crystal's relaxation began in space group I-43m with 23 atoms in the primitive cell, and didn't keep that symmetry.", "Through its 3 O and 1 S, Fe1 shares corners with 5 Fe (Fe–S/O–Fe 109 to 124°) and 6 B. Through its 5 O and 1 S, Fe2 shares edges with 4 B, and corners with 7 Fe (Fe–S/O–Fe 109 to 125°) and 2 B. Through its 6 O and 1 S, Fe3 shares edges with 6 B, and corners with 8 Fe. Through its 4 O, B1 shares edges with 2 Fe, and corners with 2 Fe and 4 B (B–O–B 134 to 136°). Through their 4 O, B2 and B3 each share edges with 3 Fe, and corners with 1 Fe and 4 B (B–O–B 134 to 136°).", "The formation energy is relative to Fe's fitted energy, α-rhombohedral B, O₂'s fitted energy and orthorhombic S₈.", "Its opposed Fe moments are equal, as in an antiferromagnet, and it counts as ferrimagnetic only because no symmetry relates their sites.", "Occupations of the d shells' natural orbitals, out of 1 for each spin, with U = 2.5 eV on Fe: Fe1, majority 1.00 × 2, 0.99 × 3 and minority 0.99, 0.10, 0.09, 0.07, 0.03; Fe2, majority 1.00 × 2, 0.99 × 3 and minority 0.99, 0.10, 0.09, 0.07, 0.03; Fe3, majority 1.00 × 2, 0.99 × 3 and minority 0.99, 0.10, 0.09, 0.07, 0.03.", "The electrons with a U may settle in several states, and this is the lowest that a search found in this cell. The orbitals with a U have less symmetry than the starting structure, and the atoms were free to follow.", "The band gap is direct, at the zone-boundary point k = (0.5, 0.5, −0.5). Both edges of the gap belong to the spin of the negative moments. Here k is in the reciprocal axes of the conventional cell."]}, "run_times": {"relaxation_and_ground_state": ["The learned potential PET-OMat, first guess at the structure, which DFT may not use (23 atoms): 11 s on 4 vCPUs (AMD EPYC).", "r²SCAN+U single point, 3 runs (23 atoms, spin-polarised): from 22 s to 2.0 min (both of those: 4×4×4 k-mesh) on 4 vCPUs (AMD EPYC), summing to 4.2 min.", "r²SCAN+U search for the lowest filling of the orbitals, 3 runs (23 atoms, spin-polarised, light settings): from 38 s (18 k-points) to 6.5 min (16 k-points) on 4 vCPUs (AMD EPYC), summing to 11 min.", "r²SCAN+U single point, 12 runs (23 atoms): from 18 s (45 k-points, light settings) to 54 s (4×4×4 k-mesh, spin-polarised) on 4 vCPUs (AMD EPYC), summing to 6.7 min.", "r²SCAN+U single point, 15 runs (spin-polarised): from 15 s (46 atoms, 24 k-points, light settings) to 1.8 min (46 atoms, 90 k-points) on 16 vCPUs (AMD EPYC), summing to 6.0 min.", "r²SCAN+U relaxation, 8 runs (spin-polarised): from 30 s (23 atoms, 45 k-points, 5 steps) to 1.7 min (23 atoms, 180 k-points, 5 steps) on 16 vCPUs, summing to 6.0 min.", "r²SCAN+U single point with band energies, 2 runs (23 atoms, 180 k-points, spin-polarised): 76 s (bands at 77 k-points) and 90 s (bands at 167 k-points) on 16 vCPUs (AMD EPYC).", "Together these used 5.4 vCPU-hours."]}}